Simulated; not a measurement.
{"formula": "LaMn2PN", "space_group": "Cmcm", "property": "magnetocrystalline anisotropy and orbital moments", "method": {"name": "r²SCAN with spin–orbit coupling, in the projected form, by second variation, summed by tetrahedra, without the spins' canting", "program": "dft", "known_error": "On 20 ferromagnetic metals in our tests, given their measured structures and orders, it had the measured easy direction for 16 and the anisotropy constant within a factor of two for 10, but another order can reverse its sign. r²SCAN has no unique form for spins that can tilt. On 60 random magnets with small cells, in the DFT code but with smearing, older PAW data and coarser k-meshes, the spin–orbit part in its multicollinear form, which we trust less, differed from the projected form's by a median of 21%, and had the other sign for 6."}, "notes": ["In the calculated order, spins are opposed in all of the Mn–Mn pairs at 2.80 Å and in none at 2.82 Å. The real crystal's pattern can be another.", "The anisotropy is for 0 K, and includes the dipolar energy. We haven't tested the orbital moments against measurements.", "The remaining notes are on the crystal's structure and ground state.", "r²SCAN can give a metal moments that are too large, or that the real one lacks, and can choose the wrong order.", "r²SCAN's large moments on Mn made several metals' volumes over 5% too large in our tests."], "values": {"anisotropy_constant_MJ_per_m3": 0.28, "anisotropy_energy_meV_per_magnetic_atom": 0.068, "easy_axis": "b", "hard_axis": "c", "direction_is_clear_of_the_k_point_error": true, "orbital_moments_μB": {"spins along b": {"Mn": 0.012}, "spins along a": {"Mn": 0.009}}}, "structure": {"cell": {"a": 3.76, "b": 11.422, "c": 7.245}, "sites": [["La", "4c", 0, 0.4588, 0.25], ["Mn", "8f", 0, 0.1654, 0.0571], ["P", "4c", 0, 0.7361, 0.25], ["N", "4a", 0, 0, 0]], "relaxed_in": "r²SCAN", "starting_structure": "a calculated one from the Alexandria database"}, "ground_state": {"method": "r²SCAN", "program": "dft", "energy_above_hull_meV_per_atom": 0, "magnetic_order": "antiferromagnetic"}, "notes_on_the_results": {"notes": ["Spin–orbit coupling is added to the collinear state by second variation. In r²SCAN the spin moments within atomic spheres are Mn ±3.06 μB.", "The easiest direction is b. Spins along a cost 0.068 meV per magnetic atom more, and along c, the hardest, 0.247. The barrier between the first two is K = 0.280 MJ/m³, to within about 0.023 from the k-points and how they are summed.", "In meV per magnetic atom, the energy along a less that along b is made of +0.093 from spin–orbit coupling in second variation with smearing, +0.005 from removing the smearing and −0.030 from the dipolar fields between the atoms (without a sample's shape). Half the change in each element's spin–orbit energy is La +0.059, Mn +0.041, P −0.001, N −0.005. That splits what two elements cause together equally between them, and would add up to the first part if second order were exact.", "Orbital moments are means over a site's atoms, projected on orthogonalised (Löwdin) atomic orbitals, in second variation, and positive where parallel to the atom's spin.", "The dipolar part is summed over the spin density of the run without spin–orbit coupling. It leaves out each atom's field on itself, taking an atom to be all the points that lie nearest to it. With touching spheres as the atoms, it would be −0.043 meV per magnetic atom, in place of −0.030.", "In its projected form, r²SCAN sees the spin density only along the direction that is being tested, so a tilt of the spins away from that direction has no exchange field. Symmetry lets the spins cant when they lie along some of these directions. The projected form leaves out the energy of that canting, which can exceed the whole anisotropy, and reverse its sign.", "The finest k-mesh has 1,296 points. The directions' energies are summed on it by tetrahedra, which have no smearing but converge more slowly with the k-mesh. The density, the spin and orbital moments and the elements' shares have a Gaussian smearing of 0.1 eV. The PAW data and the cutoff, of 561 eV, are the defaults of the DFT code."]}, "run_times": {"this_property": ["r²SCAN single point (20 atoms, 162 k-points, spin-polarised): 27 s on 8 vCPUs (Intel Xeon).", "NumPy and SciPy, dipolar sum over the spin density: 6 s on 8 vCPUs (Intel Xeon).", "r²SCAN single point with force-theorem magnetic anisotropy, continued from the converged state (20 atoms, 162 k-points, 1,296-point k-mesh for the non-self-consistent bands, spin-polarised): 6.4 min on 8 vCPUs (Intel Xeon).", "Together these used 55 vCPU-minutes."]}}